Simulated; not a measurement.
{"formula": "CdZn2(PO4)2", "space_group": "P-1", "property": "orbital make-up of the electronic states", "method": {"name": "r²SCAN, with Löwdin's projections of the states", "program": "our DFT code", "known_error": "In our tests on 61 crystals, our DFT code and VASP agreed within 0.05 eV on a centre and 1 point on a share nine times in ten, but another choice of orbitals often changes a share by 10 to 60% of itself, and typically moves a centre by 0.1 eV, or by 0.3 for an early metal's d and 0.7 for a metal's p."}, "notes": ["Our DFT code projects the states on free atoms' orbitals, made orthogonal by Löwdin's method, and our own script averages over energy, so counts and shares are approximate.", "A shell's centre is the mean energy of the middle 80% of its filled states, over all its element's atoms, and its marks are the means around their 10% and 90% points. Its count includes its share of the bonds, so a formally empty shell has one too.", "What a shell has below the lowest energy that is counted, as in the 2s bands of N, O and F, is left out, so its count can be short.", "In our tests against measurement (in arXiv:1505.05245 and arXiv:2007.11150), r²SCAN put the d states of Zn and Cd 1.6 to 3.2 eV too high.", "Energies are from the valence-band top, and states are counted down to −12 eV, or −17 for Cd 4d and Zn 3d. A shell may have gaps between its marks, so its centre is a mean and needn't be a level. Weight in a distant band can pull a mark far out, and the centre too.", "The shares of the highest filled and the lowest empty state are means over any states that are degenerate with them. Those within 0.3 eV can differ, since a flatter band nearby can outweigh that state.", "The remaining notes are on the crystal's structure and ground state.", "The gap in r²SCAN is typically 20 to 30% too narrow, by our tests."], "caution": "Some of these results are doubtful; see the notes after them.", "values": {"filled_shells": {"Cd 4d": {"electrons_per_atom": 9.9, "centre_eV": -6.66, "lower_mark_eV": -7.4, "upper_mark_eV": -4.9}, "Zn 3d": {"electrons_per_atom": 10.0, "centre_eV": -4.08, "lower_mark_eV": -5.5, "upper_mark_eV": -2.1}, "P 3p": {"electrons_per_atom": 1.0, "centre_eV": -5.29, "lower_mark_eV": -7.1, "upper_mark_eV": -2.6}, "O 2p": {"electrons_per_atom": 5.2, "centre_eV": -3.13, "lower_mark_eV": -6.9, "upper_mark_eV": -0.6}}, "shares_within_0.3_eV_of_the_valence_band_top_percent": {"O 2p": 84, "Zn 3d": 12, "Cd 4d": 2, "the rest": 2}, "shares_within_0.3_eV_of_the_conduction_band_bottom_percent": {"O 2p": 6, "the rest": 93}, "shares_of_the_highest_filled_state_percent": {"O 2p": 82, "Zn 3d": 13, "Cd 4d": 3, "the rest": 1}, "shares_of_the_lowest_empty_state_percent": {"O 2p": 4, "the rest": 96}}, "structure": {"cell": {"a": 5.15, "b": 5.221, "c": 6.483, "alpha": 74.93, "beta": 86.01, "gamma": 65.24}, "sites": [["Cd", "1a", 0, 0, 0], ["Zn", "2i", 0.2945, 0.2438, 0.3127], ["P", "2i", 0.3447, 0.3798, 0.7732], ["O", "2i", 0.1165, 0.6867, 0.6783], ["O", "2i", 0.2565, 0.244, 0.9921], ["O", "2i", 0.3657, 0.6048, 0.2007], ["O", "2i", 0.3844, 0.1699, 0.6302]], "relaxed_in": "r²SCAN", "starting_structure": "a calculated one from the Open Quantum Materials Database"}, "ground_state": {"method": "r²SCAN", "program": "our DFT code", "energy_above_hull_meV_per_atom": 8, "magnetic_order": "none"}, "notes_on_the_results": {"notes": ["The rest of the states lies in shells that aren't named, such as most elements' outer s, or in no orbital, as between the atoms. At the conduction-band bottom it is so large that the named shells are a poor description. Most metals' empty p shells aren't projected on, so their neighbours' counts and shares take in part of that weight."]}, "run_times": {"this_property": ["Our DFT code, r²SCAN single point with density of states (13 atoms, 144 k-points, 1,296-point k-mesh for the density of states): 71 s on 16 vCPUs (Intel Xeon)."]}}